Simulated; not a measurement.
{"formula": "La4YSb5", "space_group": "I4/m", "property": "Mössbauer parameters", "of": {"nucleus": "121Sb"}, "method": {"name": "r²SCAN+rVV10", "program": "dft", "known_error": "In our tests its isomer shifts missed 16 measured ones by 0.5 mm/s on average, and its quadrupole couplings missed 83 measured ones of various elements, three of them Sb's, by 10% in the median."}, "notes": ["The parameters are for atoms at rest. Velocities are for the γ ray of 37.13 keV. The coupling is eQVzz, for the ground level's tabulated quadrupole moment Q of −543 mb (Stone, IAEA, INDC(NDS)-0833, 2021). A site's number counts its element's sites in the structure's order.", "The isomer shift is against InSb, from the density at the nucleus by a straight line that is fitted to the measured shifts of 16 sites. In our tests that line put InSb itself at +0.47 mm/s, and not at zero. How well it ranks similar crystals hasn't been tested.", "Spin–orbit coupling is left out, which can move the gradients at and beside Sb. In our tests it moved some heavy elements' by next to nothing, and Bi's in Bi₂Se₃ by over half."], "values": {"sites": {"Sb1": {"isomer_shift_mm_per_s": 1.15, "quadrupole_coupling_mm_per_s": -2.96, "Vzz_1e21_V_per_m2": 6.76, "asymmetry": 0, "Vzz_axis": "along c (towards a neighbouring Y)"}, "Sb2": {"isomer_shift_mm_per_s": 1.11, "quadrupole_coupling_mm_per_s": -0.96, "Vzz_1e21_V_per_m2": 2.19, "asymmetry": 0.22, "Vzz_axis": "at right angles to c (along its bonds to La and Y)"}}, "mean_isomer_shift_mm_per_s": 1.12}, "structure": {"cell": {"a": 10.216, "c": 6.473}, "sites": [["La", "8h", 0.2001, 0.4025, 0], ["Y", "2a", 0, 0, 0], ["Sb", "2b", 0, 0, 0.5], ["Sb", "8h", 0.0981, 0.707, 0]], "relaxed_in": "r²SCAN+rVV10", "starting_structure": "a calculated one from the Alexandria database"}, "ground_state": {"method": "r²SCAN+rVV10", "program": "dft", "energy_above_hull_meV_per_atom": 13, "magnetic_order": "none"}, "notes_on_the_results": {"notes": ["By Löwdin's projections, Sb1's valence shell holds 1.55 s and 3.95 p electrons, of which the p orbital along the axis of Vzz holds 1.33 electrons, and the two across it 1.31 each on average; Sb2's valence shell holds 1.55 s and 3.94 p electrons, of which the p orbital along the axis of Vzz holds 1.32 electrons, and the two across it 1.31 each on average. These counts move charge from anions to cations, so they compare only between sites with like neighbours, and to about 0.03 electron. In our tests an imbalance of under 0.2 electron followed the gradient poorly. In a few test crystals an s electron was worth about −19 mm/s of shift, and a p electron +1.", "The remaining notes are on the crystal's structure and ground state.", "Spin–orbit coupling takes the ground state's density of states at the Fermi level from 0.09 to 0.11 per eV per atom."]}, "run_times": {"this_property": ["r²SCAN+rVV10 single point with electric field gradients, 2 runs (10 atoms): 17 s (640 k-points) and 25 s (1,215 k-points) on 16 vCPUs (AMD EPYC).", "r²SCAN+rVV10 single point (10 atoms, 256 k-points): 16 s on 16 vCPUs (AMD EPYC).", "Together these used 15 vCPU-minutes."]}}